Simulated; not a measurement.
{"formula": "V3W3Si2", "space_group": "R32", "property": "electric field gradients and quadrupole couplings", "method": {"name": "r²SCAN", "program": "dft", "known_error": "In our tests on 74 crystals, 83 quadrupole couplings of various elements lay typically 10% from the measured ones, and within 25% four times in five, though small ones can be far off."}, "notes": ["The gradients are for atoms at rest. Vzz is the tensor's principal value of largest size. A coupling is the size of eQVzz/h, for the isotope's tabulated quadrupole moment Q (Stone, IAEA, INDC(NDS)-0833, 2021).", "Spin–orbit coupling is left out, which can move the gradients at and beside W. In our tests it moved some heavy elements' by next to nothing, and Bi's in Bi₂Se₃ by over half.", "We haven't compared a gradient at W with measurement, so the known error doesn't cover it."], "caution": "Some of these results are doubtful; see the notes after them.", "structure": {"cell": {"a": 6.776, "c": 8.291}, "sites": [["V", "9d", 0.252, 0, 0], ["W", "9e", 0.751, 0, 0.5], ["Si", "6c", 0, 0, 0.2426]], "relaxed_in": "r²SCAN", "starting_structure": "a calculated one, made by putting other elements into a structure from the Materials Project or the Crystallography Open Database and relaxing it with the learned potential PET-OMat"}, "values": {"sites": {"V": {"Vzz_1e21_V_per_m2": -1.34, "asymmetry": 0.05, "Vzz_axis": "at 17° to its shortest bond (to W)", "isotope": "51V", "quadrupole_coupling_size_MHz": 1.69, "highest_NQR_line_MHz": 0.361}, "W": {"Vzz_1e21_V_per_m2": 13.7, "asymmetry": 0.06}, "Si": {"Vzz_1e21_V_per_m2": 0.16, "asymmetry": 0.0}}}, "ground_state": {"method": "r²SCAN", "program": "dft", "energy_above_hull_meV_per_atom": 0, "magnetic_order": "none"}, "notes_on_the_results": {"notes": ["Among the atoms of V, Vzz lies along 3 different directions.", "By Löwdin's projections, V's d orbitals hold 4.04 electrons, and dxy + dx²−y² − (dxz + dyz)/2 − dz² is −0.09, with z along the axis of Vzz. These counts move charge from anions to cations, so they compare only between sites with like neighbours, and to about 0.03 electron. A positive imbalance makes Vzz more positive, but uneven p orbitals, which aren't counted, often outweigh it.", "At W and Si, a coarser mesh of k-points may change the gradient by up to a quarter, or by 0.04 × 10²¹ V/m² where it is small."]}, "run_times": {"this_property": ["r²SCAN single point with electric field gradients, 2 runs (8 atoms): 14 s (2,048 k-points) and 21 s (3,456 k-points) on 16 vCPUs (AMD EPYC).", "r²SCAN single point (8 atoms, 864 k-points): 33 s on 4 vCPUs (AMD EPYC).", "Together these used 12 vCPU-minutes."]}}